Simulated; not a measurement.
{"formula": "Y4SbAsSe2", "space_group": "P2/m", "property": "electric field gradients and quadrupole couplings", "method": {"name": "r²SCAN+rVV10", "program": "dft", "known_error": "In our tests on 74 crystals, 83 quadrupole couplings of various elements lay typically 10% from the measured ones, and within 25% four times in five, though small ones can be far off."}, "notes": ["The gradients are for atoms at rest. Vzz is the tensor's principal value of largest size. A coupling is the size of eQVzz/h, for the isotope's tabulated quadrupole moment Q (Stone, IAEA, INDC(NDS)-0833, 2021). A site's number counts its element's sites in the structure's order.", "Spin–orbit coupling is left out, which can move the gradients at and beside Sb. In our tests it moved some heavy elements' by next to nothing, and Bi's in Bi₂Se₃ by over half."], "caution": "Some of these results are doubtful; see the notes after them.", "values": {"sites": {"Y1": {"Vzz_1e21_V_per_m2": -0.93, "asymmetry": 0.76}, "Y2": {"Vzz_1e21_V_per_m2": 1.01, "asymmetry": 0.21}, "Sb": {"Vzz_1e21_V_per_m2": 1.58, "asymmetry": 0.02, "isotope": "121Sb", "quadrupole_coupling_size_MHz": 20.7, "highest_NQR_line_MHz": 6.2}, "As": {"Vzz_1e21_V_per_m2": 1.57, "asymmetry": 0.31, "Vzz_axis": "at 48° to its shortest bond (to Y)", "isotope": "75As", "quadrupole_coupling_size_MHz": 11.8, "highest_NQR_line_MHz": 6.0}, "Se1": {"Vzz_1e21_V_per_m2": -2.88, "asymmetry": 0.64}, "Se2": {"Vzz_1e21_V_per_m2": -2.06, "asymmetry": 0.49}}}, "structure": {"cell": {"a": 7.165, "b": 4.155, "c": 7.23, "beta": 109.51}, "sites": [["Y", "2m", 0.2442, 0, 0.7369], ["Y", "2n", 0.253, 0.5, 0.2631], ["Sb", "1a", 0, 0, 0], ["As", "1f", 0, 0.5, 0.5], ["Se", "1e", 0.5, 0.5, 0], ["Se", "1g", 0.5, 0, 0.5]], "relaxed_in": "r²SCAN+rVV10", "starting_structure": "a calculated one from the Alexandria database"}, "ground_state": {"method": "r²SCAN+rVV10", "program": "dft", "energy_above_hull_meV_per_atom": 22, "magnetic_order": "none"}, "notes_on_the_results": {"notes": ["By Löwdin's projections, As's p orbital along the axis of Vzz holds 1.36 electrons, and the two across it 1.36 each on average. These counts move charge from anions to cations, so they compare only between sites with like neighbours, and to about 0.03 electron. In our tests an imbalance of under 0.2 electron followed the gradient poorly.", "At Y1, Y2, Sb, Se1 and Se2, a coarser mesh of k-points may change the gradient by up to a quarter, or by 0.04 × 10²¹ V/m² where it is small."]}, "run_times": {"this_property": ["r²SCAN+rVV10 single point with electric field gradients, 2 runs (8 atoms): 21 s (972 k-points) and 34 s (1,920 k-points) on 16 vCPUs (AMD EPYC).", "r²SCAN+rVV10 single point (8 atoms, 420 k-points): 21 s on 16 vCPUs (AMD EPYC).", "Together these used 20 vCPU-minutes."]}}